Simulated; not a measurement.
{"step": "cyclo[C(C)CCHCHCHCH]* → cyclo[C(C)CCCHCHCH]* + H*", "face": "Ru(10-15)", "about": "Part of a network of reactions for the thermal atomic layer deposition of Ru on itself. The slab was cut from the crystal at rev-vdW-DF2's lattice (a = 2.711, c = 4.276 Å), and is 7.2 Å thick, with its lowest 50% of atoms held. It has narrow (0001) terraces, between steps of both close-packed sorts. In rev-vdW-DF2's tests of this slab with Cl, CO and an adatom, a finer k-mesh than the energies' moved an energy of adsorption by up to 0.01 eV (0.6%), a wider cell (where the site was the same) by 0.01 eV (0.6%), and more held layers by 0.13 eV (7.0%), where the percentages are of those energies' mean size.", "method": "Plane-wave PAW DFT in our DFT code. rev-vdW-DF2 made the structures and vibrations, from starts that learned potentials proposed, and r²SCAN+rVV10, optB88-vdW and RPBE are single points on those structures. optB88-vdW is close kin to rev-vdW-DF2, so their agreement shows little, and RPBE has no dispersion, so it binds large fragments too weakly. A star marks what is adsorbed. Each fragment is alone in its cell on a clean face, where a film that grows is crowded and rough. Energies are electronic, with no zero-point energy unless they say so. The slab is Ru80, with its lowest 40 atoms held, in a cell of 1.35 nm² by 25 Å, with a dipole correction. Its k-mesh is 2×2 shifted for structures and 3×3 for energies, which are extrapolated from a Gaussian smearing of 0.2 eV. Each energy had a search for lower electronic states. rev-vdW-DF2's also tested for a magnet, and the other methods have spin only where it found one. Wavenumbers are with the slab held still, so by the reduced mass the stretch of a bond to one of its atoms is too low, by up to about half where that atom is much the lighter. Reactants and products are each at their lowest found, and apart, from runs that aren't among those timed here. Atoms count as bonded within 1.22 times the sum of their covalent radii plus 0.1 Å, and hollows of different stacking aren't told apart.", "search": "The learned potential PET-MAD began 18 scans and 40 guesses with the bonds half made, and refined the lowest, which it also tried at 24 other places. Another learned potential climbed from 32 copies of the lowest tops. DFT tried 3 of the lowest paths, and a lower one may exist. Moves between sites and conformers are taken to be faster than the step. One calculator jumped between all these structures, which is the likely cause of any warning on its trajectory's energy.", "known_errors": ["Against 15 barriers of small molecules on Ru, Rh, Ir and NiAl, derived from measurements (three are those of functionals that match molecular beams, one of them RPBE), the mean absolute error was 0.41 eV (46% of the mean size) in rev-vdW-DF2, 0.50 (55%) in r²SCAN+rVV10, 0.35 (39%) in optB88-vdW and 0.16 (18%) in RPBE. On average rev-vdW-DF2 put the 7 from the gas 0.56 eV (77%) too low, the 5 splittings on the surface 0.29 eV (31%) too low and the 3 recombinations 0.28 eV (22%) too high. In rev-vdW-DF2, 29 differences between them of over 0.2 eV (0.87 on average) were 58% off, and 86% had the right sign. So rev-vdW-DF2 missed our pass mark (0.2 eV and 25%, with differences under 50% off and 85% right in sign). RPBE met it. Trends between faces are barely tested. No measured case had a halogen, a precursor or a large ligand, or was on Mo or a silicide.", "A random 162 steps were searched again on PET-MAD alone, about three times as hard and from another seed. In rev-vdW-DF2 its top was over 0.1 eV lower (about 14% of a typical barrier) in 24, and that much higher in 11. Only 10 of the lower ones were converged saddles that lead to the products, and those were at most 0.5 eV lower.", "As a test of the program alone, VASP made r²SCAN+rVV10 single points on the same structures for 1099 steps of smaller fragments without spin. Its barriers differed from our DFT code's by a mean 0.004 eV (0.6% of their mean size), and by at most 0.03."], "outcome": "The top is a saddle that was converged on DFT's forces, with a negative curvature along its mode. DFT relaxations from its two sides gave the structures before and after it. Those could stop at 0.05 eV/Å, so either may be a shelf and no true minimum.", "top_above_the_reactants_eV": {"rev-vdW-DF2": 1.16, "r²SCAN+rVV10": 1.23, "optB88-vdW": 1.26, "RPBE": 1.25, "range": "0.10 eV, 8% of their mean size (0.10 eV without RPBE)"}, "reaction_energy_eV": {"rev-vdW-DF2": 0.36, "r²SCAN+rVV10": 0.36, "optB88-vdW": 0.4, "RPBE": 0.38, "range": "0.04 eV, 11% of their mean size (0.04 eV without RPBE)", "signs": "agree"}, "rates": {"about": "By transition-state theory, at kT/h over the highest in free energy of the top and the two sides, with no tunnelling, diffusion or count of equivalent paths. Where two fragments meet, a constant is per site, and is to be multiplied by both coverages. The adsorbate's atoms vibrate harmonically on a rigid slab, with imaginary modes and those under 50 cm⁻¹ raised to that, which understates the entropy of what is loosely bound.", "°C": [200, 300, 400], "forward": {"rev-vdW-DF2_zero_point_change_to_the_top_eV": -0.2, "rev-vdW-DF2_prefactor_over_the_top_at_300_°C_per_s": "1.0e+13", "log10_rate_constant_per_s": {"rev-vdW-DF2": [2.6, 4.5, 5.9], "r²SCAN+rVV10": [1.9, 4.0, 5.4], "optB88-vdW": [1.7, 3.7, 5.2], "RPBE": [1.7, 3.7, 5.2], "range": [0.9, 0.8, 0.7], "range_without_RPBE": [0.9, 0.8, 0.7]}}, "backward": {"rev-vdW-DF2_zero_point_change_to_the_top_eV": -0.06, "rev-vdW-DF2_prefactor_over_the_top_at_300_°C_per_s": "7.8e+12", "log10_rate_constant_per_s": {"rev-vdW-DF2": [4.9, 6.3, 7.3], "r²SCAN+rVV10": [4.2, 5.7, 6.8], "optB88-vdW": [4.3, 5.8, 6.9], "RPBE": [4.2, 5.7, 6.8], "range": [0.7, 0.6, 0.5], "range_without_RPBE": [0.7, 0.6, 0.5]}}}, "in_rev-vdW-DF2": {"apart": {"cyclo[C(C)CCHCHCHCH]*": "C to 3 Ru; C to 1 Ru (×5); C to 2 Ru", "cyclo[C(C)CCCHCHCH]*": "C to 3 Ru; C to 1 Ru (×3); C to 2 Ru (×2)", "H*": "H to 2 Ru"}, "along_the_path": {"before": {"eV_against_the_top_on_the_structures_mesh": -1.15, "parting_C4–H5_Å": 1.09, "bonded": "C to 3 Ru; C to 1 Ru (×5); C to 2 Ru"}, "top": {"eV_against_the_top_on_the_structures_mesh": 0.0, "parting_C4–H5_Å": 1.67, "bonded": "C to 3 Ru; C to 1 Ru (×3); C to 2 Ru (×2); H to 2 Ru"}, "after": {"eV_against_the_top_on_the_structures_mesh": -0.68, "parting_C4–H5_Å": 3.36, "bonded": "C to 3 Ru; C to 1 Ru (×3); C to 2 Ru (×2); H to 3 Ru"}}, "at_the_top": {"bonds_to_the_slab_Å": {"C1–Ru(s)": [2.0, 2.04, 2.12], "C2–Ru(s)": [2.29], "C3–Ru(s)": [2.04, 2.22], "C4–Ru(s)": [2.1, 2.46], "H5–Ru(s)": [1.84, 1.91], "C6–Ru(s)": [2.15], "C10–Ru(s)": [2.14]}, "own_bonds_Å": {"C1–C2": 1.46, "C2–C3": 1.46, "C3–C4": 1.41, "C4–C6": 1.44, "C6–C8": 1.45, "C2–C10": 1.46, "C8–C10": 1.44}, "bader_charge_e": -1.26, "bader_charges_e": {"C1": -0.5, "C2": -0.06, "C3": -0.27, "C4": -0.23, "C6": -0.11, "C8": -0.09, "C10": -0.13}, "work_function_eV": {"clean": 4.87, "with_it": 4.44}, "d_band_centre_of_the_bonded_atoms_when_clean_eV": -1.48, "largest_move_of_a_slab_atom_Å": 0.19, "wavenumbers_cm-1": "982i 144 212 225 283 346 375 443 458 500 536 597 602 622 686 687 746 803 841 919 945 982 1090 1116 1154 1208 1279 1303 1345 1376 3029 3038 3089", "structure_Å": "C1 0.00 0.00 0.03; C2 0.37 1.20 0.78; C3 -0.39 2.37 0.37; C4 0.12 3.67 0.59; H5 -0.65 5.04 0.03; C6 1.11 3.94 1.60; H7 1.14 4.87 2.18; C8 1.85 2.78 2.03; H9 2.60 2.91 2.82; C10 1.52 1.43 1.64; H11 1.90 0.60 2.26; Ru(s) 0.34 1.43 -1.50; Ru(s) 0.62 -1.30 -1.41; Ru(s) -1.87 -0.21 -0.65; Ru(s) -2.14 2.49 -0.67; Ru(s) 0.00 4.16 -1.44; Ru(s) 2.38 4.34 -0.09; Ru(s) -2.40 5.24 -0.71; Ru(s) 2.75 1.66 -0.09"}}, "run_times": ["a search for a fragment's poses with the learned potential PET-MAD (91 atoms): 676 s on 16 vCPUs (AMD EPYC).", "a search for a step's saddles with the learned potential PET-MAD (91 atoms): 692 s on 16 vCPUs (AMD EPYC).", "rev-vdW-DF2 search for a saddle and its ends in our DFT code, with the learned potential PET-MAD choosing the steps (91 atoms): 1,436 s on 16 vCPUs (Intel Xeon).", "rev-vdW-DF2 relaxation of a slab in our DFT code (80 atoms): 45 s on 16 vCPUs (AMD EPYC).", "rev-vdW-DF2 single point on a slab in our DFT code, with a search for lower electronic states, 3 runs (80 to 91 atoms): 31 to 535 s each on 16 vCPUs (AMD EPYC).", "r²SCAN+rVV10 single point on a slab in our DFT code, with a search for lower electronic states, 2 runs (80 to 91 atoms): 170 to 336 s each on 16 vCPUs (AMD EPYC, Intel Xeon).", "optB88-vdW single point on a slab in our DFT code, with a search for lower electronic states, 2 runs (80 to 91 atoms): 45 to 95 s each on 16 vCPUs (AMD EPYC, Intel Xeon).", "RPBE single point on a slab in our DFT code, with a search for lower electronic states, 2 runs (80 to 91 atoms): 39 to 150 s each on 16 vCPUs (AMD EPYC, Intel Xeon).", "searches for saddles and their ends with a learned potential, and not DFT (91 atoms): 28 s on one shared H100.", "rev-vdW-DF2 force constants of an adsorbate by finite differences in our DFT code, 2 runs (91 atoms): 679 to 1,495 s each on 16 vCPUs (AMD EPYC, Intel Xeon)."]}